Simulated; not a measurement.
{"formula": "Sc5HfNi6", "space_group": "Immm", "property": "orbital make-up of the electronic states", "method": {"name": "r²SCAN, with Löwdin's projections of the states", "program": "our DFT code", "known_error": "In our tests on 61 crystals, our DFT code and VASP agreed within 0.05 eV on a centre and 1 point on a share nine times in ten, but another choice of orbitals often changes a share by 10 to 60% of itself, and typically moves a centre by 0.1 eV, or by 0.3 for an early metal's d and 0.7 for a metal's p."}, "notes": ["Our DFT code projects the states on free atoms' orbitals, made orthogonal by Löwdin's method, and our own script averages over energy, so counts and shares are approximate.", "A shell's centre is the mean energy of the middle 80% of its filled states, over all its element's atoms, and its marks are the means around their 10% and 90% points. Its count includes its share of the bonds, so a formally empty shell has one too.", "Energies are from the Fermi level, and states are counted down to −12 eV, or −17 for Sc 3d and Hf 5d. A shell may have gaps between its marks, so its centre is a mean and needn't be a level. Weight in a distant band can pull a mark far out, and the centre too.", "Densities of states are of both spins, and are converged to about 5%, except beside narrow peaks and in dips. Those at the Fermi level are averaged over about 0.1 eV, so beside a steep edge they take in its tail.", "The rest of the states lies in shells that aren't named, such as most elements' outer s, or in no orbital, as between the atoms. Most metals' empty p shells aren't projected on, so their neighbours' counts and shares take in part of that weight.", "The d shell of Sc is wide enough to take in part of the neighbours' states, so its weight in the filled states and at the Fermi level can be too high.", "These states are calculated without spin–orbit coupling, which would split Hf 5d."], "values": {"filled_shells": {"Sc 3d": {"electrons_per_atom": 1.9, "centre_eV": -2.25, "lower_mark_eV": -3.9, "upper_mark_eV": -0.4}, "Hf 5d": {"electrons_per_atom": 3.3, "centre_eV": -2.7, "lower_mark_eV": -4.1, "upper_mark_eV": -0.6}, "Ni 3d": {"electrons_per_atom": 8.9, "centre_eV": -2.18, "lower_mark_eV": -3.0, "upper_mark_eV": -1.2}}, "states_at_the_fermi_level_per_eV_per_atom": 0.73, "mean_states_per_eV_per_atom_in_ranges_from_the_fermi_level": {"−1.5 to 0 eV": 0.63, "−0.3 to 0 eV": 0.63, "0 to 0.3 eV": 0.75, "0 to 1.5 eV": 0.95}, "shares_at_the_fermi_level_percent": {"Ni 3d": 34, "Sc 3d": 34, "Hf 5d": 8, "the rest": 23}, "states_at_the_fermi_level_per_eV_per_atom_of_its_element": {"Sc 3d": 0.6, "Hf 5d": 0.67, "Ni 3d": 0.5}}, "structure": {"cell": {"a": 4.453, "b": 6.306, "c": 13.386}, "sites": [["Sc", "2a", 0, 0, 0], ["Sc", "4i", 0, 0, 0.3299], ["Sc", "4j", 0.5, 0, 0.1655], ["Hf", "2d", 0.5, 0, 0.5], ["Ni", "4h", 0, 0.2363, 0.5], ["Ni", "8l", 0, 0.2565, 0.1618]], "relaxed_in": "r²SCAN", "starting_structure": "a calculated one from the Alexandria database"}, "ground_state": {"method": "r²SCAN", "program": "our DFT code", "energy_above_hull_meV_per_atom": 9, "magnetic_order": "none"}, "notes_on_the_results": {"notes": ["Within 1.5 eV of the Fermi level the density of states, per eV and atom and averaged over about 0.1 eV, is highest (1.90) at +1.15 eV. It stays above half of that from +0.78 to +1.33 eV. Within 1.5 eV of the Fermi level it is lowest (0.24) at +1.45 eV."]}, "run_times": {"this_property": ["Our DFT code, r²SCAN single point with density of states (12 atoms, 9×9×9 k-mesh, 16×16×16 k-mesh for the density of states): 86 s on 16 vCPUs (AMD EPYC)."]}}